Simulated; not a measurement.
{"formula": "Y2RuZn", "space_group": "Fm-3m", "property": "optical response and colour of a metal", "method": {"name": "r²SCAN", "program": "dft", "known_error": "In our tests on 21 metals, its reflectance near 633 nm missed the measured one by 4 percentage points in the median, but by 19 to 28 in copper, TiN and AuAl₂, and in an earlier test by 38 in VN."}, "notes": ["The spectrum is that of independent particles, without local fields or spin–orbit coupling. The free electrons' damping isn't calculated, but taken as 0.1 eV. The transitions between bands are smeared by 0.1 eV, and their lifetimes, which would smooth peaks and dips, are left out.", "A reflectance is a flat surface's at normal incidence, and the colour is that of its mirror reflection in daylight. They and ε are means over polarisations. The film is free-standing and has that mean ε, and the sunlight is AM1.5G. The sphere is far smaller than the wavelength, and a value for a range is a mean over photon energy. The dip is the lowest clear local minimum from 390 to 750 nm, and its place is only rough.", "The lowest plasmon is taken as the first energy at which ε₁ rises through zero with an ε₂ under 2, or under 5 if that zero is sharp. The strongest peak of energy loss can lie far higher. Over 8 eV ε₁ often grazes zero, so the plasmon can be many eV wide, and another zero could have counted. Its energy hasn't been tested against measurement."], "structure": {"cell": {"a": 6.934}, "sites": [["Y", "8c", 0.25, 0.25, 0.25], ["Ru", "4a", 0, 0, 0], ["Zn", "4b", 0.5, 0.5, 0.5]], "relaxed_in": "r²SCAN", "starting_structure": "a calculated one from the Open Quantum Materials Database"}, "values": {"unscreened_plasma_energy_of_free_electrons_eV": 4.82, "lowest_plasmon_eV": 12.66, "interband_onset_eV": null, "reflectance_percent": {"450 nm": 49, "550 nm": 44, "633 nm": 46, "650 nm": 45}, "permittivity_at_633_nm": {"ε1": 1.6, "ε2": 14}, "dip_in_reflectance": {"wavelength_nm": 410, "reflectance_percent": 40}, "interband_ε2": {"0.5 eV": 64, "0.75 eV": 35, "1 eV": 14, "1.25 eV": 18, "1.5 eV": 14, "2 eV": 13, "3 eV": 9.8, "5 eV": 11}, "colour_CIELAB": {"L*": 73, "a*": 0, "b*": -4, "C*": 4}, "sunlight_absorbed_by_an_opaque_piece_percent": 44, "daylight_through_a_10_nm_film_percent": 31, "absorption_of_a_small_sphere_in_water_um2_per_um3": {"400 to 700 nm": 18, "700 to 1350 nm": 8.5}, "mean_interband_ε2_from_800_to_2500_nm": 28}, "ground_state": {"method": "r²SCAN", "program": "dft", "energy_above_hull_meV_per_atom": 29, "magnetic_order": "none"}, "notes_on_the_results": {"notes": ["The mean ε₁ first rises through zero at 1.76 eV, but with an ε₂ of 13 that is too damped to count as a plasmon. The lowest zero that is sharp, or has little loss, is the plasmon at 12.66 eV.", "Up to 8 eV, the mean ε₂ of the transitions between bands has local peaks of 17 at 2.5 eV and 14 at 4.6 eV. It is already over 1 at 0.3 eV, the lowest energy that is looked at, so no onset is given. A clear window, in which it stays under 1 just above the plasmon, is looked for only where the plasmon lies under 5 eV.", "Between 0.5 and 5 eV, a small sphere of it in water absorbs with its most prominent peak at 3.80 eV, where its cross-section for each volume is 35 μm² per μm³ and ε is 0.67 + 9.7i. By 5 eV that cross-section has risen further, to 50. The sphere's plasmon needs ε₁ near −3.5 and a small ε₂.", "The remaining notes are on the crystal's structure and ground state.", "The crystal lies 29 meV per atom above another structure of this formula, one from OQMD in space group P4/mmm."]}, "run_times": {"this_property": ["r²SCAN single point with independent-particle optics (4 atoms, 9×9×9 k-mesh, 66 bands, k·p interpolation between the k-points): 30 s on 4 vCPUs (Intel Xeon)."]}}